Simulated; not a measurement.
{"material": "amorphous SiO₂/largely crystalline HfO₂ with an oxide layer of 75% Rb and 25% Ti", "family": "dipole layers between amorphous silica and largely crystalline hafnia", "design": {"dopant": "Ti", "codopant": "Rb", "share": 75}, "added_cations_1e14_per_cm2": {"Rb": 5.44, "Ti": 1.81}, "method": "Learned potentials made this structure. NEP89 quenched the two films, and PET-MAD relaxed them, and then, with every mass set to 25 u, melted the middle of the stack at 5000 K, held it at 3200 K for 4.5 ps, cooled it to 1400 K in 9 ps and then to 100 K, and relaxed it. r²SCAN at 500 eV (PAW, Γ point, dipole correction) then relaxed it for up to 12 steps, towards 0.12 eV/Å. Atoms tagged 0 stayed where the potentials put them, and those tagged 2 moved as one body. The undoped stacks' and crystalline oxides' values were calculated beforehand in the DFT code, with the same PAW files. A threshold shift is the vacuum step of a blank, which is the same stack with a layer of HfO₂, less this stack's.", "check_against_measurements": "This method missed its check: for six elements, differences between mean shifts were 0.32 V off, where 0.25 was allowed and predicting no change gives 0.44. That supports a large change's direction, and not its size. The other quantities are unchecked. No measured shift was compared for Rb. Measured with Ti alone, in other stacks: about +0.25 V for 1 nm of its oxide (Maeng et al., Applied Physics Letters 96, 082905, 2010).", "limits": "There is no silicon channel, gate metal or fixed charge, and the layer was put at the interface by hand. The potentials have no explicit long-range electrostatics. PET-MAD's energies favour large dipoles more than r²SCAN's do, so it probably exaggerates differences between layers. The slab's free faces can set its gap. The melt's height is fixed by an assumed volume for each oxide, which the added thickness mostly repeats.", "note": "This is one small glass. Its step scatters from glass to glass by 0.6 to 1.2 V, depending on the layer, so only the mean of many is a prediction. A state's shares are as the DFT code divides it among the atoms, and another division would give other shares.", "zero_of_the_shifts": "The blank only adds HfO₂ to HfO₂, which should shift nothing, yet its vacuum step lies 0.26 ± 0.05 V from that of the stack with no layer, for an unknown cause. So the zero of these shifts is unsure by about that much, and those from the blank were mostly more negative than the measured ones.", "threshold_shift_of_all_cells_V": {"mean": -1.564, "standard_error": 0.106, "cells": 126, "mean_from_the_stack_with_no_layer": -1.302}, "r2SCAN": {"vacuum_step_hafnia_less_silica_eV": 0.04, "slab_gap_eV": 3.96, "highest_filled_state_shares": {"O": 0.94, "Si": 0.0, "Hf": 0.03, "Rb": 0.02, "Ti": 0.01}, "lowest_empty_state_shares": {"O": 0.23, "Si": 0.01, "Hf": 0.07, "Rb": 0.01, "Ti": 0.69}, "threshold_shift_V": -0.587, "largest_force_left_eV_per_angstrom": 0.097, "dopants": {"Rb": {"effective_coordination_number": 5.25, "oxygen_bond_angstrom": 2.936, "share_of_its_oxygens_on_Si": 0.52, "share_of_its_oxygens_on_Hf": 0.4}, "Ti": {"effective_coordination_number": 4.35, "oxygen_bond_angstrom": 1.881, "share_of_its_oxygens_on_Si": 0.11, "share_of_its_oxygens_on_Hf": 0.67}}, "Si_O_Si_bridges": 46, "oxygens_on_one_Si": 4, "O_O_bonds": 0}, "structure_from_the_learned_potentials": {"cell_angstrom": [10.5, 10.5, 29.0], "elements": "O O Si Si O O O O O Si O O O Si Si Si O O Si O Si O O Si O Si O Si O O O O O O O Si Si O Si O Si Si Si O O O Si Si O Si O O O O Si O O Si O O O O O O Si O O O O O Si O Hf O O O O Hf Hf Hf O O O O O Hf O Hf O Hf O O O O Hf Hf O O Hf O O O Hf Hf Hf O O O O Hf O O Hf O O Hf Hf O O O O O O O O Hf O Hf O O O O Hf O O O Hf Hf O Hf O O Hf O Rb O Ti Rb Rb O O O O Ti Rb Rb O O Rb", "tags": "010111000101001111101011001110110110000000100001010000011011101101010011221212221111212121112222121211121222112221121122122111121112122122211212111111111111111", "positions_angstrom": [[4.548, 9.423, 6.088], [9.807, 3.496, 9.177], [1.286, 8.733, 8.697], [0.678, 2.663, 9.479], [4.027, 1.424, 13.23], [3.661, 0.829, 10.517], [8.358, 1.677, 8.258], [8.595, 7.397, 7.551], [8.01, 4.345, 7.363], [4.636, 6.455, 10.061], [7.079, 8.586, 5.598], [0.58, 1.668, 10.742], [4.397, 6.359, 8.475], [4.321, 5.8, 6.978], [5.681, 8.655, 11.71], [3.578, 0.435, 12.123], [8.908, 8.804, 9.685], [0.052, 5.597, 11.992], [9.125, 6.189, 11.579], [0.946, 1.65, 8.24], [9.366, 7.406, 8.96], [2.76, 8.645, 8.009], [5.962, 1.499, 9.514], [2.847, 4.277, 10.813], [8.089, 6.135, 5.372], [7.242, 4.876, 6.018], [7.101, 9.498, 11.484], [4.374, 1.969, 9.612], [4.507, 9.558, 12.352], [6.336, 0.711, 5.116], [5.004, 8.019, 10.366], [3.25, 5.857, 10.697], [6.229, 2.314, 7.155], [6.081, 7.43, 12.703], [2.16, 4.065, 12.254], [0.662, 1.818, 6.629], [0.393, 9.435, 6.022], [3.767, 2.085, 8.09], [6.037, 2.273, 5.558], [2.039, 2.406, 6.053], [8.977, 3.139, 7.827], [6.831, 1.205, 8.156], [0.775, 0.132, 11.193], [0.237, 0.528, 5.723], [6.647, 10.227, 7.535], [4.456, 2.57, 5.417], [3.451, 2.866, 6.672], [8.676, 9.089, 11.259], [1.895, 8.942, 5.58], [0.709, 4.454, 13.026], [9.952, 2.892, 6.544], [6.951, 3.549, 5.046], [3.434, 4.455, 6.954], [9.718, 8.455, 5.429], [8.378, 7.651, 5.964], [4.171, 3.365, 10.438], [1.785, 3.806, 9.672], [3.227, 8.516, 6.435], [9.768, 10.214, 11.737], [1.174, 5.3, 14.35], [1.958, 10.499, 12.3], [3.613, 6.975, 6.108], [5.61, 4.971, 13.521], [5.823, 5.629, 10.8], [6.135, 9.835, 6.037], [8.907, 6.219, 9.962], [0.512, 7.299, 8.873], [7.899, 5.429, 12.288], [0.296, 9.447, 7.635], [5.799, 5.492, 6.412], [6.286, 5.791, 12.387], [1.253, 9.571, 10.06], [1.527, 0.09, 22.424], [5.361, 8.844, 21.945], [9.048, 8.525, 18.299], [0.158, 0.094, 23.897], [1.294, 7.164, 20.278], [9.364, 1.839, 23.525], [1.526, 7.09, 22.423], [9.364, 8.838, 23.527], [3.688, 1.705, 18.118], [4.037, 7.143, 19.974], [8.843, 5.294, 18.308], [1.096, 8.95, 18.242], [5.407, 7.093, 23.903], [7.753, 7.019, 18.772], [8.218, 0.089, 23.953], [4.995, 5.299, 19.81], [2.638, 1.84, 22.141], [10.345, 5.365, 19.8], [4.035, 3.473, 19.952], [3.967, 0.096, 20.112], [0.159, 7.093, 23.898], [8.218, 3.59, 23.951], [4.111, 8.838, 23.528], [6.775, 7.09, 22.429], [6.511, 3.559, 20.297], [0.111, 5.346, 21.94], [2.493, 0.083, 18.729], [7.886, 1.84, 22.141], [9.191, 7.019, 20.239], [1.004, 9.867, 15.706], [7.755, 3.579, 18.736], [1.526, 3.59, 22.424], [5.17, 8.883, 19.772], [8.218, 7.089, 23.954], [5.407, 0.092, 23.902], [7.887, 5.341, 22.14], [6.516, 1.816, 18.237], [5.161, 1.767, 19.759], [7.889, 8.839, 22.141], [5.407, 3.592, 23.903], [4.11, 5.339, 23.529], [3.506, 5.307, 18.38], [1.251, 3.679, 20.086], [4.111, 1.839, 23.53], [7.896, 0.079, 18.291], [8.833, 10.253, 16.566], [0.112, 8.844, 21.941], [5.36, 5.345, 21.946], [1.758, 4.024, 16.684], [0.158, 3.591, 23.896], [2.966, 3.591, 23.951], [0.884, 5.92, 18.159], [10.346, 7.265, 15.96], [10.318, 1.849, 19.791], [1.192, 1.694, 18.336], [6.776, 0.089, 22.43], [6.514, 0.058, 20.221], [9.217, 3.6, 20.153], [6.363, 5.349, 18.302], [2.966, 0.09, 23.952], [2.551, 7.152, 18.525], [0.111, 1.845, 21.939], [2.64, 8.84, 22.137], [1.243, 0.038, 20.327], [9.363, 5.34, 23.526], [6.775, 3.59, 22.429], [5.36, 1.845, 21.945], [2.509, 3.427, 18.433], [6.528, 8.753, 18.231], [2.965, 7.09, 23.951], [10.345, 8.765, 19.878], [2.638, 5.34, 22.139], [1.191, 7.988, 13.491], [3.678, 8.949, 18.195], [1.15, 5.828, 16.185], [10.386, 1.956, 15.677], [7.956, 2.516, 11.998], [10.258, 3.245, 13.273], [2.566, 6.886, 16.4], [9.083, 7.755, 12.088], [9.25, 0.063, 19.83], [10.321, 8.998, 16.61], [3.66, 3.571, 14.595], [5.327, 6.528, 15.806], [8.973, 2.012, 18.221], [6.504, 7.109, 20.317], [3.776, 10.199, 15.409]]}, "structure_after_r2SCAN": {"cell_angstrom": [10.5, 10.5, 29.0], "elements": "O O Si Si O O O O O Si O O O Si Si Si O O Si O Si O O Si O Si O Si O O O O O O O Si Si O Si O Si Si Si O O O Si Si O Si O O O O Si O O Si O O O O O O Si O O O O O Si O Hf O O O O Hf Hf Hf O O O O O Hf O Hf O Hf O O O O Hf Hf O O Hf O O O Hf Hf Hf O O O O Hf O O Hf O O Hf Hf O O O O O O O O Hf O Hf O O O O Hf O O O Hf Hf O Hf O O Hf O Rb O Ti Rb Rb O O O O Ti Rb Rb O O Rb", "tags": "010111000101001111101011001110110110000000100001010000011011101101010011221212221111212121112222121211121222112221121122122111121112122122211212111111111111111", "positions_angstrom": [[4.548, 9.423, 6.088], [9.814, 3.489, 9.17], [1.286, 8.733, 8.697], [0.678, 2.653, 9.486], [4.166, 1.346, 13.162], [3.679, 0.752, 10.489], [8.358, 1.677, 8.258], [8.595, 7.397, 7.551], [8.01, 4.345, 7.363], [4.674, 6.401, 10.055], [7.079, 8.586, 5.598], [0.61, 1.643, 10.736], [4.397, 6.359, 8.475], [4.321, 5.8, 6.978], [5.709, 8.559, 11.731], [3.621, 0.355, 12.1], [8.903, 8.773, 9.71], [0.105, 5.487, 11.973], [9.199, 6.123, 11.56], [0.946, 1.65, 8.24], [9.368, 7.391, 8.965], [2.76, 8.645, 8.009], [5.964, 1.471, 9.509], [2.866, 4.217, 10.796], [8.089, 6.135, 5.372], [7.242, 4.876, 6.018], [7.138, 9.393, 11.56], [4.375, 1.918, 9.607], [4.508, 9.449, 12.342], [6.336, 0.711, 5.116], [5.06, 7.956, 10.361], [3.301, 5.794, 10.72], [6.229, 2.314, 7.155], [6.068, 7.297, 12.695], [2.175, 3.92, 12.211], [0.662, 1.818, 6.629], [0.393, 9.435, 6.022], [3.767, 2.085, 8.09], [6.037, 2.273, 5.558], [2.039, 2.406, 6.053], [8.977, 3.139, 7.827], [6.831, 1.205, 8.156], [0.793, 0.115, 11.214], [0.237, 0.528, 5.723], [6.647, 10.227, 7.535], [4.456, 2.57, 5.417], [3.451, 2.866, 6.672], [8.721, 9.03, 11.298], [1.895, 8.942, 5.58], [0.728, 4.301, 12.993], [9.952, 2.892, 6.544], [6.951, 3.549, 5.046], [3.434, 4.455, 6.954], [9.718, 8.455, 5.429], [8.378, 7.651, 5.964], [4.186, 3.31, 10.43], [1.799, 3.793, 9.642], [3.227, 8.516, 6.435], [9.791, 10.181, 11.757], [1.258, 5.075, 14.316], [1.994, 10.477, 12.302], [3.613, 6.975, 6.108], [5.718, 4.762, 13.409], [5.884, 5.559, 10.73], [6.135, 9.835, 6.037], [8.944, 6.178, 9.946], [0.512, 7.299, 8.873], [7.956, 5.377, 12.247], [0.296, 9.447, 7.635], [5.799, 5.492, 6.412], [6.34, 5.683, 12.322], [1.254, 9.558, 10.065], [1.82, -0.219, 22.338], [5.654, 8.535, 21.858], [9.336, 8.254, 18.232], [0.451, -0.215, 23.81], [1.591, 6.86, 20.198], [9.657, 1.531, 23.438], [1.819, 6.781, 22.336], [9.657, 8.53, 23.44], [3.986, 1.4, 18.007], [4.328, 6.838, 19.89], [9.138, 4.99, 18.22], [1.391, 8.652, 18.171], [5.7, 6.784, 23.816], [8.055, 6.723, 18.691], [8.511, -0.219, 23.866], [5.283, 4.99, 19.728], [2.931, 1.531, 22.054], [10.623, 5.064, 19.732], [4.31, 3.161, 19.862], [4.26, -0.206, 20.019], [0.452, 6.784, 23.811], [8.511, 3.282, 23.865], [4.404, 8.53, 23.442], [7.068, 6.781, 22.343], [6.789, 3.249, 20.202], [0.404, 5.037, 21.853], [2.785, -0.223, 18.647], [8.179, 1.532, 22.054], [9.478, 6.718, 20.154], [1.347, 9.611, 15.671], [8.051, 3.281, 18.66], [1.819, 3.281, 22.337], [5.464, 8.575, 19.682], [8.511, 6.78, 23.867], [5.7, -0.217, 23.815], [8.18, 5.032, 22.053], [6.808, 1.507, 18.144], [5.451, 1.465, 19.668], [8.182, 8.531, 22.054], [5.7, 3.283, 23.817], [4.403, 5.031, 23.443], [3.78, 5.005, 18.302], [1.534, 3.385, 19.986], [4.404, 1.53, 23.443], [8.19, -0.214, 18.233], [9.111, 9.97, 16.479], [0.405, 8.536, 21.854], [5.653, 5.036, 21.859], [1.971, 3.756, 16.639], [0.451, 3.283, 23.809], [3.259, 3.282, 23.865], [1.132, 5.685, 18.087], [10.59, 7.044, 15.898], [10.611, 1.554, 19.709], [1.488, 1.39, 18.258], [7.069, -0.22, 22.343], [6.811, -0.251, 20.118], [9.494, 3.3, 20.078], [6.649, 5.043, 18.22], [3.259, -0.219, 23.865], [2.842, 6.86, 18.457], [0.404, 1.536, 21.852], [2.933, 8.532, 22.05], [1.538, -0.268, 20.239], [9.656, 5.031, 23.439], [7.068, 3.282, 22.343], [5.653, 1.537, 21.859], [2.794, 3.116, 18.351], [6.815, 8.444, 18.134], [3.258, 6.781, 23.864], [10.64, 8.467, 19.804], [2.932, 5.032, 22.052], [1.515, 7.782, 13.459], [3.973, 8.638, 18.107], [1.369, 5.572, 16.163], [10.686, 1.691, 15.574], [7.735, 2.439, 12.349], [10.237, 3.115, 13.206], [2.823, 6.575, 16.312], [9.182, 7.686, 12.081], [9.547, -0.229, 19.754], [10.616, 8.755, 16.556], [3.75, 3.476, 14.536], [5.591, 6.297, 15.814], [9.27, 1.714, 18.139], [6.794, 6.804, 20.223], [4.205, 10.132, 15.426]]}, "run_times": ["melt and quench of 2 cells with the learned potential PET-MAD, 64 runs (159 atoms): 2,963 to 5,869 s each on 4 vCPUs (AMD EPYC, Intel Xeon).", "r²SCAN relaxation, 126 runs (159 atoms): 98 to 1,283 s each on 16 vCPUs (AMD EPYC, Intel Xeon).", "HSE06 single point, 4 runs (159 atoms): 597 to 708 s each on 16 vCPUs (AMD EPYC)."]}